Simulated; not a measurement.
{"material": "amorphous SnO₂", "defect": "Ta in place of Sn", "method": "These results are calculated by density functional theory, in the hybrid HSE06 unless a key names another functional. The film is modelled by 6 periodic cells, with no surface, which were chosen from 8 for a low energy and a wide gap. First the learned potential PET-MAD-S 1.6 quenched them from the melt at about 60 K/ps, with springs to keep hot anions from pairing. r²SCAN then aged each by keeping whichever of over 100 local disturbances lowered it, and r²SCAN+rVV10 relaxed it to zero stress. Plain r²SCAN then relaxed its atoms once more. Each site is a random Sn atom of a cell. The film only relaxes about the defect, and isn't melted or annealed with it, so an impurity that was there during growth may be bonded otherwise. Our plane-wave PAW DFT code relaxed each charge at fixed volume and spin, first in r²SCAN (500 eV) from distorted starts and from the neighbouring charges' structures, and then in HSE06 (450 eV) from the best of those, at the k-point (¼, ¼, ¼), with Γ too for the band edges. Spin–orbit coupling and zero-point motion are left out. Charged cells have Kumagai and Oba's correction, and vertical levels that of Gake et al., both in our own code, with the film's dielectric constants from perturbation theory in r²SCAN, at Γ in one to three of its cells.", "known_error": "In our tests, mostly on vacancies, H and main-group guests in oxides and nitrides, a site's thermodynamic level in HSE06 moved by 0.05 eV in VASP at the same structures (root mean square), by 0.2 in a cell four times as large, and by 0.2 with 60% more starts, which moved a mean of six sites by 0.1. Most hardly moved, and a few by 1 eV or more. Those starts moved HSE06's vertical levels by 0.4 eV, and formation energies in both HSE06 and r²SCAN by 0.2, apart from two sites in Si₃N₄. Where we compared them, HSE06's gaps of such cells lay from about 1.5 eV under measured ones (SiO₂ and AlN) to about 1 over (Nb₂O₅), so whether a level near an edge is in a real film's gap isn't settled.", "check_against_measurements": "In HSE06, eleven vertical levels in amorphous oxides were 0.9 eV from measured absorption, photoemission and detrapping energies (root mean square), which misses our bar of 0.6, though an absorption also has the attraction that these leave out. The error in a change was 1.2 eV, against 2.1 for predicting none. HSE06's thermodynamic levels in two silicate glasses failed against redox potentials in melts: under 80% of pairs were in order, and changes were worse than predicting none. A melt compensates each charge and these cells don't, and the errors follow the defect's charge, by about 1 eV for each unit.", "definitions": "A level is the Fermi level at which two relaxed charges are equal in energy, whatever barrier lies between them. A vertical level keeps the atoms of its first charge, and has no attraction between electron and hole. Each method's edges are its own highest filled and lowest empty levels of the same cell with nothing added. They can be tail states, and they and the film's own traps can lie on the miscoordinated atoms that a fast quench leaves. U is the level at which a charge gains an electron less that at which it loses one. It is given only at sites where every carrier is on or beside the defect, and the spin on the Ta changes in both steps with no bond between anions made or broken, so its mean needn't be the difference of the mean levels. A carrier counts as spread if under about half of it lies in a sphere of 15 atoms' volume. So small a cell can't hold a shallow, hydrogen-like state. A state with no unpaired electron is spin-restricted. Each method has its own state of each charge, which is the lowest that it found, except that one with a spread carrier has to be 0.7 eV lower to count, and one with a carrier trapped elsewhere 0.5 eV. Charges that weren't tried can be lower, as the film itself can trap further carriers. A bond is any contact within 0.45 Å of the covalent radii's sum that no third atom bridges at over 80°. Formation energies have the Fermi level at the method's own valence edge, and exchange atoms with bcc Ta and grey Sn. They leave out what the glass itself gained, where undoing the defect shows a gain. If the Ta held all the change, its formal valence would be the charge plus 4. An atom's spin or share is that in its Voronoi cell.", "charges_tried": ["+1", "0", "−1"], "site": "4 of 6", "place_angstrom": [1.85, 7.33, 3.16], "bonds_of_the_Sn_that_was_there_in_r2scan": "O at 1.98, O at 2.00, O at 2.02, O at 2.07, O at 2.15, O at 2.22 Å", "the_host_cells_atoms_by_number_of_bonds_in_r2scan": {"O": {"2": 5, "3": 63, "4": 2}, "Sn": {"5": 5, "6": 28, "7": 2}}, "structure_before_relaxing_made_from_the_r2scan_host": {"lattice_angstrom": [[11.402, 0.117, -0.238], [0.113, 10.797, -0.205], [-0.235, -0.208, 10.659]], "positions_angstrom": {"O1": [2.22, 2.74, 1.47], "O2": [10.14, 9.42, 7.21], "O3": [3.36, 10.48, 5.67], "O4": [4.82, 5.14, 2.69], "O5": [4.59, 1.64, 4.82], "O6": [10.45, 1.57, 7.45], "O7": [7.07, 0.49, 0.12], "O8": [5.17, 8.5, 3.96], "O9": [1.44, 6.41, 10.57], "O10": [8.91, 8.32, 10.08], "O11": [3.49, 7.62, 2.02], "O12": [1.9, 9.0, 4.28], "O13": [7.4, 3.14, 1.18], "O14": [3.77, 1.87, 7.65], "O15": [5.37, 4.97, 5.31], "O16": [0.15, 0.41, 1.94], "O17": [3.04, 10.52, -0.05], "O18": [6.83, 8.38, 1.45], "O19": [1.16, 1.47, 4.65], "O20": [9.75, 6.86, 6.24], "O21": [1.24, 2.93, 6.63], "O22": [5.2, -0.11, 2.29], "O23": [4.04, 1.62, 10.19], "O24": [9.22, 9.83, 1.95], "O25": [0.78, 7.86, 6.42], "O26": [7.32, 1.51, 8.49], "O27": [4.08, 4.76, 0.13], "O28": [5.25, 10.15, 8.38], "O29": [9.71, 6.1, 0.91], "O30": [0.21, 1.46, 10.11], "O31": [10.88, 10.2, 4.36], "O32": [9.63, 2.24, 1.26], "O33": [7.23, 6.4, 6.62], "O34": [8.12, 0.89, 6.21], "O35": [3.98, 7.84, 10.3], "O36": [1.44, 0.55, 8.09], "O37": [11.1, 7.4, 3.46], "O38": [4.69, 7.66, 6.62], "O39": [7.44, 8.8, 7.42], "O40": [0.36, 9.16, 9.96], "O41": [5.99, 3.77, 9.64], "O42": [0.21, 4.2, 0.44], "O43": [2.89, 9.01, 8.07], "O44": [4.55, 4.91, 7.85], "O45": [6.12, 10.11, 5.53], "O46": [9.46, 0.08, 9.95], "O47": [8.53, 8.98, 4.76], "O48": [6.99, 6.7, 4.02], "O49": [4.88, 2.65, 2.16], "O50": [3.11, 3.71, 5.02], "O51": [2.17, 5.82, 7.39], "O52": [9.02, 3.25, 9.31], "O53": [7.16, 3.84, 6.95], "O54": [2.89, 0.24, 3.04], "O55": [7.54, 0.88, 3.23], "O56": [1.36, 5.55, 2.45], "O57": [0.16, 5.04, 5.16], "O58": [2.07, 3.61, 9.36], "O59": [10.77, 6.77, 8.64], "O60": [11.27, 3.57, 2.83], "O61": [9.79, 1.86, 4.08], "O62": [2.92, 6.83, 4.86], "O63": [10.98, 4.37, 7.98], "O64": [6.67, 5.95, 1.2], "O65": [8.96, 4.8, 3.41], "O66": [6.96, 3.39, 4.07], "O67": [8.33, 5.88, 9.1], "O68": [6.23, 6.97, 9.26], "O69": [9.41, 3.76, 5.83], "O70": [1.0, 8.77, 1.81], "Sn71": [8.86, 0.12, 4.51], "Sn72": [2.14, 4.84, 0.61], "Sn73": [2.79, 1.8, 5.85], "Sn74": [6.54, 5.22, 8.24], "Sn75": [3.58, 5.39, 6.1], "Sn76": [9.15, 7.83, 8.05], "Sn77": [2.14, 8.26, 10.86], "Sn78": [5.74, 4.19, 1.05], "Sn79": [10.49, 8.4, 5.16], "Sn80": [8.48, 2.84, 2.86], "Sn81": [4.77, 8.16, 8.59], "Sn82": [5.46, 7.08, 2.52], "Sn83": [7.95, 7.13, 0.25], "Sn84": [10.74, 5.54, 2.77], "Sn85": [0.23, 2.34, 1.35], "Sn86": [2.69, 8.52, 6.11], "Sn87": [0.23, 5.89, 7.07], "Sn88": [6.62, 8.07, 5.49], "Sn89": [11.21, 3.16, 4.88], "Sn90": [10.58, 9.77, 0.51], "Sn91": [3.67, 1.19, 1.41], "Sn92": [4.03, 3.37, 9.06], "Sn93": [10.11, 5.09, 9.69], "Sn94": [1.11, 10.56, 3.38], "Sn95": [3.26, 0.17, 8.91], "Sn96": [7.62, 4.99, 5.15], "Sn97": [8.7, 2.59, 7.31], "Sn98": [7.24, 10.33, 1.57], "Sn99": [11.01, -0.07, 8.61], "Sn100": [0.64, 2.56, 8.49], "Sn101": [4.91, 3.5, 4.0], "Sn102": [6.89, 10.73, 7.26], "Sn103": [8.13, 1.72, 10.36], "Sn104": [4.68, 10.48, 4.02], "Ta105": [1.85, 7.33, 3.16]}}, "gap_in_hse06_ev": 2.2, "gap_in_r2scan_ev": 1.12, "levels": [{"charges": "+1/0", "above_valence_edge_in_hse06_ev": null, "below_conduction_edge_in_hse06_ev": null, "notes_on_hse06": ["Here there is no value, as a carrier is spread over the cell at charge 0."]}, {"charges": "0/−1", "above_valence_edge_in_hse06_ev": null, "below_conduction_edge_in_hse06_ev": null, "notes_on_hse06": ["Here there is no value, as a carrier is spread over the cell at charge 0 and −1."]}], "states_in_hse06": [{"charge": "+1", "unpaired_electrons": 0, "lowest_of_the_charges_tried_at_fermi_levels": "throughout the gap", "formation_energy_in_r2scan_ev": -6.32, "correction_included_in_hse06_ev": 0.13, "bonds_of_the_added_Ta": "O at 1.82, O at 1.93, O at 1.96, O at 1.99, O at 2.01, O at 2.40 Å", "unpaired_electrons_tried_in_either_method": [0], "starts": {"HSE06": 2, "r²SCAN": 6}, "largest_force_ev_per_angstrom": 0.044, "relaxed_positions_of_atoms_that_moved_over_0.15_angstrom": {"O4": [5.07, 5.08, 2.75], "O9": [1.14, 6.24, 10.51], "O11": [3.75, 7.31, 2.18], "O26": [7.06, 1.55, 8.49], "O28": [5.15, 10.04, 8.43], "O29": [9.87, 6.3, 0.93], "O35": [3.65, 7.55, 10.21], "O40": [0.22, 9.27, 9.95], "O46": [9.36, 0.18, 9.73], "O48": [7.18, 6.7, 4.08], "O59": [10.87, 7.06, 8.44], "O63": [11.04, 4.58, 8.08], "O64": [6.82, 5.91, 1.17], "O67": [8.49, 5.94, 9.13], "O70": [1.41, 8.6, 1.74], "Sn71": [8.87, 0.17, 4.65], "Sn72": [2.13, 4.68, 0.61], "Sn76": [9.13, 7.88, 7.91], "Sn77": [1.88, 8.27, 10.52], "Sn79": [10.49, 8.37, 4.98], "Sn81": [4.64, 8.07, 8.63], "Sn82": [5.75, 7.0, 2.61], "Sn90": [10.33, 9.99, 0.34], "Sn93": [10.55, 5.61, 9.8], "Sn99": [10.97, 0.01, 8.46], "Ta105": [2.13, 7.3, 3.02]}}, {"charge": "0", "unpaired_electrons": 1, "carriers": "some spread over the cell", "bonds_of_the_added_Ta": "O at 1.82, O at 1.93, O at 1.96, O at 2.00, O at 2.01, O at 2.38 Å", "atoms_with_most_spin": [{"atom": "Sn104", "spin": 0.02, "from_the_added_atom_angstrom": 4.2, "bonds": "O at 2.04, O at 2.05, O at 2.09, O at 2.10, O at 2.10, O at 2.13 Å"}], "other_minima": [{"uncorrected_energy_over_this_in_hse06_ev": 0.05, "unpaired_electrons": 1}], "unpaired_electrons_tried_in_either_method": [1], "starts": {"HSE06": 3, "r²SCAN": 9}, "largest_force_ev_per_angstrom": 0.034, "relaxed_positions_of_atoms_that_moved_over_0.15_angstrom": {"O4": [5.06, 5.08, 2.75], "O9": [1.14, 6.24, 10.51], "O11": [3.74, 7.3, 2.18], "O26": [7.06, 1.56, 8.49], "O28": [5.15, 10.04, 8.43], "O29": [9.87, 6.3, 0.94], "O35": [3.67, 7.54, 10.21], "O40": [0.22, 9.26, 9.94], "O46": [9.36, 0.18, 9.72], "O48": [7.17, 6.7, 4.09], "O59": [10.87, 7.06, 8.43], "O63": [11.05, 4.58, 8.08], "O64": [6.82, 5.9, 1.18], "O67": [8.5, 5.93, 9.14], "O70": [1.42, 8.6, 1.73], "Sn72": [2.13, 4.68, 0.61], "Sn76": [9.12, 7.87, 7.91], "Sn77": [1.89, 8.26, 10.51], "Sn79": [10.49, 8.37, 4.99], "Sn81": [4.65, 8.06, 8.64], "Sn82": [5.75, 6.99, 2.61], "Sn90": [10.33, 9.98, 0.34], "Sn93": [10.55, 5.61, 9.8], "Sn99": [10.97, 0.0, 8.45], "Ta105": [2.12, 7.31, 3.02]}}, {"charge": "−1", "unpaired_electrons": 0, "carriers": "some spread over the cell", "bonds_of_the_added_Ta": "O at 1.82, O at 1.93, O at 1.96, O at 1.99, O at 2.01, O at 2.38 Å", "other_minima": [{"uncorrected_energy_over_this_in_hse06_ev": 0.1, "unpaired_electrons": 0}, {"uncorrected_energy_over_this_in_hse06_ev": 0.56, "unpaired_electrons": 2}, {"uncorrected_energy_over_this_in_hse06_ev": 0.68, "unpaired_electrons": 2}], "unpaired_electrons_tried_in_either_method": [0, 2], "starts": {"HSE06": 5, "r²SCAN": 13}, "largest_force_ev_per_angstrom": 0.026, "relaxed_positions_of_atoms_that_moved_over_0.15_angstrom": {"O4": [5.05, 5.08, 2.75], "O9": [1.14, 6.23, 10.5], "O11": [3.74, 7.3, 2.18], "O26": [7.06, 1.56, 8.48], "O28": [5.15, 10.04, 8.43], "O29": [9.88, 6.3, 0.95], "O35": [3.68, 7.54, 10.22], "O37": [11.22, 7.39, 3.37], "O40": [0.22, 9.26, 9.93], "O46": [9.36, 0.18, 9.72], "O48": [7.18, 6.7, 4.09], "O59": [10.88, 7.06, 8.43], "O63": [11.05, 4.58, 8.08], "O64": [6.83, 5.9, 1.18], "O67": [8.51, 5.93, 9.14], "O70": [1.42, 8.6, 1.72], "Sn72": [2.14, 4.68, 0.61], "Sn77": [1.89, 8.26, 10.49], "Sn79": [10.49, 8.37, 4.99], "Sn81": [4.66, 8.06, 8.64], "Sn82": [5.75, 6.99, 2.61], "Sn90": [10.33, 9.98, 0.34], "Sn93": [10.56, 5.62, 9.8], "Sn99": [10.97, -0.01, 8.44], "Ta105": [2.13, 7.31, 3.02]}}]}